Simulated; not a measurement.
{"formula": "Ca3(BH4)3(BO3)", "space_group": "Cmc2_1", "property": "piezoelectric response", "method": {"name": "r²SCAN, from the Berry phases and stresses of strained cells, the Born charges and the vibrations at Γ, at 0 K", "program": "dft", "known_error": "In our tests of r²SCAN on three crystals like wurtzite, d₃₃ was 2 to 20% from the measured one, and a soft crystal's coefficients, or those whose electrons' and atoms' parts largely cancel, can be much further off."}, "notes": ["The H nuclei's zero-point motion is left out, and can change the response greatly where a hydrogen bond is short or a group of atoms turns easily.", "The coefficients are the independent ones of one domain, in Voigt's notation, with x along a and y in the plane of a and b. e is for a held strain, and d for a free crystal. Both change sign in the inverted crystal.", "The remaining notes are on the crystal's structure and ground state.", "The gap in r²SCAN is typically 20 to 30% too narrow, by our tests."], "values": {"largest_longitudinal_e_C_per_m2": 0.16, "largest_longitudinal_d_pC_per_N": 3.4, "largest_shear_d_pC_per_N": 7.4, "size_of_hydrostatic_d_pC_per_N": 1.1, "largest_longitudinal_g_mV_m_per_N": 47.1, "largest_thickness_coupling_k2_percent": 0.5, "largest_shear_thickness_coupling_k2_percent": 1.5, "largest_clamped_film_e31f_C_per_m2": 0.2, "largest_harvesting_figure_GPa": 0.55, "e_C_per_m2": {"e15": -0.14, "e24": 0.15, "e31": 0.07, "e32": 0.14, "e33": -0.06}, "d_pC_per_N": {"d15": -5.9, "d24": 7.4, "d31": 0.6, "d32": 1.9, "d33": -1.4}, "elastic_constants_GPa": {"C11": 84.3, "C12": 34.0, "C13": 33.5, "C22": 81.9, "C23": 28.3, "C33": 91.8, "C44": 20.8, "C55": 23.1, "C66": 25.3}}, "structure": {"cell": {"a": 8.937, "b": 7.999, "c": 11.748}, "sites": [["Ca", "4a", 0, 0.0793, 0], ["Ca", "8b", 0.2318, 0.2217, 0.2684], ["H", "4a", 0, 0.3508, 0.7928], ["H", "4a", 0, 0.4105, 0.3339], ["H", "8b", 0.1088, 0.4879, 0.1932], ["H", "8b", 0.1245, 0.2405, 0.4523], ["H", "8b", 0.1623, 0.3356, 0.979], ["H", "8b", 0.1799, 0.1238, 0.5945], ["H", "8b", 0.2442, 0.3575, 0.5643], ["B", "4a", 0, -0.001, 0.7758], ["B", "4a", 0, 0.4931, 0.754], ["B", "8b", 0.2235, 0.2213, 0.5216], ["O", "4a", 0, 0.1233, 0.1932], ["O", "8b", 0.1329, 0.0485, 0.8241]], "relaxed_in": "r²SCAN", "starting_structure": "a calculated one from the Materials Project"}, "ground_state": {"method": "r²SCAN", "program": "dft", "energy_above_hull_meV_per_atom": 0, "magnetic_order": "none"}, "notes_on_the_results": {"notes": ["The longitudinal e is largest in size along (x, y, z) = (0.00, 0.84, 0.54), at +0.16 C/m². Of that, −0.06 comes from the electrons with the atoms held, and +0.22 from the atoms' shifts.", "A plate's most nearly longitudinal thickness vibration has a coupling k² of up to 0.5%, with the plate's normal along (x, y, z) = (0.00, 0.83, 0.56). Along it, the static permittivity with the cell held is 7.9, and the stiffness against stretching is 78 GPa. A shear thickness vibration's k² is up to 1.5%, with the normal along b. Its motion is along (x, y, z) = (0.00, 0.00, 1.00), with an e of 0.15 C/m² in size and a stiffness at zero field of 20.8 GPa. The static permittivity along that normal is 8.3.", "In a film that its substrate holds in the plane, the transverse coefficient e₃₁,f, which is the charge on its faces for a stretch in the plane, is up to 0.20 C/m² in size, with the film's normal along (x, y, z) = (0.00, 0.89, 0.46). With that normal, e₃₁,f is −0.20 C/m² for a stretch along (x, y, z) = (0.00, −0.46, 0.89), against −0.04 for one across that. Of the −0.20, +0.09 comes from the electrons with the atoms held, and −0.29 from the atoms' shifts. The harvesting figure e₃₁,f²/ε is up to 0.55 GPa, with the normal along (x, y, z) = (0.00, 0.88, 0.47), where the film's relative permittivity is 8.1.", "In size, the largest longitudinal d is 3.4 pC/N, along (x, y, z) = (0.00, 0.84, 0.54). The largest voltage coefficient g of a plate with electrodes on its faces, which is d over the free crystal's permittivity, both along its normal, is 47.1 mV m/N, along (x, y, z) = (0.00, 0.83, 0.56). The largest shear coefficient of any cut is 7.4 pC/N in size, with the field along b, and the shear in a plane that contains the field. The hydrostatic coefficient, which is the polarisation that an equal pressure on all sides gives, is 1.1 pC/N in size. For a field along the polar axis, in whichever sense gives the larger result, the least of the three principal strain coefficients is −1.4 pC/N."]}, "run_times": {"this_property": ["r²SCAN DFPT Γ-point phonons, permittivity and Born charges with their ground state (44 atoms, 32 k-points, further k-points of its own for the field's response): 98 s on 16 vCPUs (AMD EPYC).", "r²SCAN single point with Berry-phase polarisation, 7 runs (44 atoms, 75 k-points): 11 to 14 s each on 16 vCPUs (AMD EPYC), summing to 87 s.", "Together these used 49 vCPU-minutes."]}}